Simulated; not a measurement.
{"formula": "Al2SiO5", "space_group": "Pm", "property": "relaxed structure and formation energy", "method": {"name": "r²SCAN", "program": "dft", "known_error": "On oxides and halides in our tests, it missed measured formation enthalpies by 0.07 eV per atom and volumes by 1% on average. Its competing phases and elements may have used any of our builds. Put on one zero, their energies agreed within 0.13 meV per atom in nine of ten, but about one magnetic run in fifty ended in another state."}, "notes": ["A learned potential took the relaxation's first steps, and DFT finished it. No distortion of lower symmetry was looked for, except any that an order of spins or orbitals brings, so the crystal may be unstable against one.", "The hull is built from a list of measured and predicted phases of these elements, in the same method. Most of those were relaxed by a learned potential and then loosely by DFT, which in a few left the potential's cell as it was.", "A label such as Al1 counts that element's sites, in the structure's order.", "The formation energy is relative to fcc Al, diamond Si and O₂ molecules.", "The gap in r²SCAN is typically 20 to 30% too narrow, by our tests."], "values": {"formation_energy_eV_per_atom": -3.149, "energy_above_hull_meV_per_atom": 57, "cohesive_energy_eV_per_atom": 6.41, "band_gap_eV": 5.08, "gap_is_direct": true, "least_direct_gap_eV": 5.08, "density_g_per_cm3": 3.12, "volume_Å3_per_atom": 10.79, "magnetic_order": "none", "dimensions_of_bonding": 3, "is_polar": true, "nearest_neighbours_Å": {"Si–O": 1.59, "Al–O": 1.69}, "neighbours": {"Al1, Al3, Al4, Al5, Al6, Al7 and Al8": "4 O at 1.69 to 1.84 Å [AlO₄ tetrahedron, angles 102 to 130°]", "Al2": "4 O (1 at 1.72, 1 at 1.79 and 2 at 1.83 Å) [AlO₄, with angles of 101, 103, 110 and 119°]", "Al9, Al10, Al11 and Al12": "6 O at 1.83 to 2.01 Å [AlO₆ octahedron, angles 81 to 99°]", "Si1, Si2, Si3, Si4, Si5, Si6, Si7 and Si8": "4 O at 1.59 to 1.67 Å [SiO₄ tetrahedron, angles 101 to 119°]", "O1 and O12": "2 Al at 1.69 to 1.72 Å (109 to 112° apart)", "O2, O3, O11, O16, O18 and O22": "3 Al at 1.73 to 1.87 Å", "O4, O5, O10, O15, O17, O21, O23, O24, O25, O26, O27, O28, O29, O30, O31 and O32": "1 Si at 1.62 to 1.67 Å and 2 Al at 1.78 to 2.01 Å", "O6, O13, O19 and O20": "1 Si at 1.59 to 1.61 Å and 1 Al at 1.73 to 1.75 Å (Si–O–Al 115 to 117°)", "O7 and O14": "2 Si at 1.64 to 1.65 Å (121 to 124° apart)", "O8 and O9": "3 Al at 1.71 to 1.84 Å"}, "shortest_distances_of_other_pairs_Å": {"Al–Al": 2.75, "Al–Si": 2.81, "Si–Si": 2.86}, "lowest_mixture_of_other_formulas": [{"formula": "Al2O3", "space_group": "R-3c", "share_of_atoms": 0.625, "formation_energy_eV_per_atom": -3.308, "structure_is_from": "the Materials Project"}, {"formula": "SiO2", "space_group": "P3_221", "share_of_atoms": 0.375, "formation_energy_eV_per_atom": -3.021, "structure_is_from": "the Materials Project"}], "energy_above_that_mixture_meV_per_atom": 51}, "measured": ["Measured on Al2SiO5 (Pnma): band gap 9.1 eV (single crystal, XPS valence edge plus core-level electron energy loss onset).", "Measured on Al2SiO5 (andalusite, Pnnm): density 3.15 g/cm³.", "Measured on Al2SiO5 (andalusite, Pnnm): density 3.18 g/cm³ (printed as specific gravity).", "Measured on Al2SiO5 (andalusite, Pnnm): density 3.2 g/cm³ (approximate).", "Measured on Al2SiO5 (phase not stated): formation enthalpy -2590.3 kJ/mol (298 K).", "Measured on Al2SiO5 (sillimanite, Pnma): formation enthalpy -2573.6 kJ/mol (298.15 K).", "Measured on Al2SiO5 (phase not stated): formation enthalpy -619.5 kcal/mol (298 K).", "Measured on Al2SiO5 (P-1): volume 9.13 Å³/atom (diffraction).", "Measured on Al2SiO5 (P-1): volume 9.19 Å³/atom (diffraction).", "Measured on Al2SiO5 (P-1): volume 9.14 Å³/atom (diffraction)."], "structure": {"cell": {"a": 11.058, "b": 5.648, "c": 11.067, "beta": 92.8}, "sites": [["Al", "1a", 0, 0, 0], ["Al", "1a", 0.0051, 0, 0.4866], ["Al", "1a", 0.1774, 0, 0.3045], ["Al", "1a", 0.4906, 0, 0.9949], ["Al", "1a", 0.8206, 0, 0.8177], ["Al", "1b", 0.1989, 0.5, 0.793], ["Al", "1b", 0.5192, 0.5, 0.6207], ["Al", "1b", 0.677, 0.5, 0.3057], ["Al", "2c", 0.2494, 0.2522, 0.0542], ["Al", "2c", 0.2638, 0.2496, 0.5487], ["Al", "2c", 0.749, 0.2432, 0.0605], ["Al", "2c", 0.7689, 0.2519, 0.5613], ["Si", "1a", 0.3092, 0, 0.8061], ["Si", "1a", 0.5237, 0, 0.5016], ["Si", "1a", 0.7005, 0, 0.3151], ["Si", "1b", 0.009, 0.5, 0.1158], ["Si", "1b", 0.0154, 0.5, 0.608], ["Si", "1b", 0.2011, 0.5, 0.2987], ["Si", "1b", 0.4985, 0.5, 0.1124], ["Si", "1b", 0.7054, 0.5, 0.8084], ["O", "1a", 0.0267, 0, 0.3341], ["O", "1a", 0.1583, 0, 0.5456], ["O", "1a", 0.2398, 0, 0.1608], ["O", "1a", 0.244, 0, 0.9386], ["O", "1a", 0.3816, 0, 0.5331], ["O", "1a", 0.451, 0, 0.8413], ["O", "1a", 0.5598, 0, 0.3586], ["O", "1a", 0.6385, 0, 0.047], ["O", "1a", 0.774, 0, 0.6659], ["O", "1a", 0.7768, 0, 0.4455], ["O", "1a", 0.8579, 0, 0.0645], ["O", "1a", 0.9723, 0, 0.8484], ["O", "1b", 0.0456, 0.5, 0.7503], ["O", "1b", 0.0559, 0.5, 0.2591], ["O", "1b", 0.1497, 0.5, 0.5503], ["O", "1b", 0.2426, 0.5, 0.9449], ["O", "1b", 0.2614, 0.5, 0.1676], ["O", "1b", 0.3715, 0.5, 0.5597], ["O", "1b", 0.5242, 0.5, 0.2565], ["O", "1b", 0.5631, 0.5, 0.7737], ["O", "1b", 0.636, 0.5, 0.0555], ["O", "1b", 0.7433, 0.5, 0.4515], ["O", "1b", 0.7708, 0.5, 0.6762], ["O", "1b", 0.8628, 0.5, 0.0874], ["O", "2c", 0.0703, 0.2656, 0.056], ["O", "2c", 0.2437, 0.2642, 0.3722], ["O", "2c", 0.2674, 0.2377, 0.7291], ["O", "2c", 0.4266, 0.2613, 0.0599], ["O", "2c", 0.5872, 0.2377, 0.5604], ["O", "2c", 0.7315, 0.2353, 0.2391], ["O", "2c", 0.7533, 0.2647, 0.8839], ["O", "2c", 0.942, 0.265, 0.5545]], "relaxed_in": "r²SCAN", "before_relaxation": {"source": "a calculated one from the Alexandria database", "space_group": "Pm", "cell": {"a": 11.187, "b": 5.703, "c": 11.194, "beta": 93}, "sites": [["Al", "1a", 0, 0, 0], ["Al", "1a", 0.0091, 0, 0.4856], ["Al", "1a", 0.1788, 0, 0.3034], ["Al", "1a", 0.4917, 0, 0.9956], ["Al", "1a", 0.8216, 0, 0.8167], ["Al", "1b", 0.2019, 0.5, 0.7922], ["Al", "1b", 0.522, 0.5, 0.6186], ["Al", "1b", 0.6793, 0.5, 0.3051], ["Al", "2c", 0.2504, 0.2523, 0.0535], ["Al", "2c", 0.2667, 0.2496, 0.5476], ["Al", "2c", 0.75, 0.2431, 0.0594], ["Al", "2c", 0.7721, 0.2519, 0.5601], ["Si", "1a", 0.3112, 0, 0.8063], ["Si", "1a", 0.5263, 0, 0.5004], ["Si", "1a", 0.7022, 0, 0.3147], ["Si", "1b", 0.0101, 0.5, 0.1147], ["Si", "1b", 0.0189, 0.5, 0.6064], ["Si", "1b", 0.2024, 0.5, 0.2973], ["Si", "1b", 0.5005, 0.5, 0.1123], ["Si", "1b", 0.7077, 0.5, 0.8063], ["O", "1a", 0.029, 0, 0.3336], ["O", "1a", 0.1621, 0, 0.5448], ["O", "1a", 0.2404, 0, 0.1595], ["O", "1a", 0.2455, 0, 0.9384], ["O", "1a", 0.3844, 0, 0.5314], ["O", "1a", 0.4526, 0, 0.8425], ["O", "1a", 0.5618, 0, 0.3577], ["O", "1a", 0.64, 0, 0.0456], ["O", "1a", 0.7772, 0, 0.6644], ["O", "1a", 0.7791, 0, 0.4449], ["O", "1a", 0.8584, 0, 0.0639], ["O", "1a", 0.9728, 0, 0.8486], ["O", "1b", 0.049, 0.5, 0.7486], ["O", "1b", 0.0573, 0.5, 0.2578], ["O", "1b", 0.1529, 0.5, 0.5491], ["O", "1b", 0.2434, 0.5, 0.9445], ["O", "1b", 0.2626, 0.5, 0.1664], ["O", "1b", 0.3738, 0.5, 0.5593], ["O", "1b", 0.5269, 0.5, 0.2559], ["O", "1b", 0.5658, 0.5, 0.771], ["O", "1b", 0.6376, 0.5, 0.0547], ["O", "1b", 0.7458, 0.5, 0.4508], ["O", "1b", 0.774, 0.5, 0.6749], ["O", "1b", 0.8638, 0.5, 0.0869], ["O", "2c", 0.0707, 0.2654, 0.0548], ["O", "2c", 0.2457, 0.2645, 0.3707], ["O", "2c", 0.2701, 0.2376, 0.7291], ["O", "2c", 0.4282, 0.2615, 0.0601], ["O", "2c", 0.5894, 0.2379, 0.559], ["O", "2c", 0.7331, 0.235, 0.2387], ["O", "2c", 0.7547, 0.2648, 0.8824], ["O", "2c", 0.9453, 0.2648, 0.5532]]}}, "notes_on_the_results": {"notes": ["Its formula gives only the ratio of its atoms. Judged by their distances, some form SiO4 and Si2O7 groups.", "Through its 4 to 6 O, each Al shares edges with 0 to 2 Al, and corners with 4 to 5 Al (Al–O–Al 109 to 130°) and 2 to 4 Si. Through its 4 O, each Si shares corners with 6 to 7 Al and 0 to 1 Si (Si–O–Si 121 to 124°).", "The crystal lies 57 meV per atom above another structure of this formula, a measured one (COD 9001836) in space group P-1. That structure has a formation energy of −3.207 eV per atom and 9.2 Å³ per atom, and is listed with 32 atoms in its primitive cell. On its own mesh of k-points, that structure's gap is 6.6 eV in r²SCAN.", "No moments survive from a start with parallel spins.", "The band gap is direct, at Γ."]}, "run_times": {"relaxation_and_ground_state": ["The learned potential PET-MAD, first guess at the structure, which DFT may not use (64 atoms): 66 s on 4 vCPUs (AMD EPYC).", "r²SCAN single point, 2 runs (64 atoms): 23 s (12 k-points, spin-polarised) and 34 s (72 k-points) on 16 vCPUs (AMD EPYC).", "r²SCAN relaxation (64 atoms, 12 k-points, 5 steps): 23 s on 16 vCPUs (Intel Xeon).", "r²SCAN single point with band energies, 2 runs (64 atoms, 12 k-points): 20 s (bands at 5 k-points) and 56 s (bands at 61 k-points) on 16 vCPUs (AMD EPYC).", "Together these used 46 vCPU-minutes."]}}